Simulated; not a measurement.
{"formula": "Sc2Co3Al", "space_group": "R-3m", "property": "electric field gradients and quadrupole couplings", "method": {"name": "r²SCAN", "program": "dft", "known_error": "In our tests on 74 crystals, none a known magnet or with a U, 83 quadrupole couplings lay typically 10% from the measured ones, but small ones can be far off, and in four salts with nearly degenerate d orbitals Fe's Mössbauer splittings were mostly 1.6 to 3 times too large."}, "notes": ["The gradients are for atoms at rest. Vzz is the tensor's principal value of largest size. A coupling is the size of eQVzz/h, for the isotope's tabulated quadrupole moment Q (Stone, IAEA, INDC(NDS)-0833, 2021).", "The gradients are those of the magnetic state, whose order, uneven filling of the orbitals or slight distortion can give a site a gradient or an asymmetry that the structure's symmetry forbids. Where it makes a site's atoms differ, the largest is given. An NQR line leaves out the hyperfine field of that order, which would split it.", "The remaining notes are on the crystal's structure and ground state.", "r²SCAN puts the magnetic metals Cr, Fe and Co too low in energy beside many of their compounds, so one that has been made can seem unstable, most of all where that element is among its competing phases.", "r²SCAN can give a metal moments that are too large, or that the real one lacks, and can choose the wrong order."], "caution": "Some of these results are doubtful; see the notes after them.", "values": {"sites": {"Sc": {"Vzz_1e21_V_per_m2": -0.55, "asymmetry": 0.0, "isotope": "45Sc", "quadrupole_coupling_size_MHz": 2.95, "highest_NQR_line_MHz": 0.632}, "Co": {"Vzz_1e21_V_per_m2": 0.98, "asymmetry": 0.65, "isotope": "59Co", "quadrupole_coupling_size_MHz": 9.93, "highest_NQR_line_MHz": 2.03}, "Al": {"Vzz_1e21_V_per_m2": -1.58, "asymmetry": 0.0, "Vzz_axis": "along c", "isotope": "27Al", "quadrupole_coupling_size_MHz": 5.59, "highest_NQR_line_MHz": 1.68}}}, "structure": {"cell": {"a": 4.94, "c": 12.482}, "sites": [["Sc", "6c", 0, 0, 0.3817], ["Co", "9d", 0.5, 0, 0.5], ["Al", "3a", 0, 0, 0]], "relaxed_in": "r²SCAN", "starting_structure": "a calculated one from the Materials Project"}, "ground_state": {"method": "r²SCAN", "program": "dft", "energy_above_hull_meV_per_atom": 13, "magnetic_order": "antiferromagnetic", "kind_of_order_is_decided_in_this_method": false}, "notes_on_the_results": {"notes": ["By Löwdin's projections, Al's p orbital along the axis of Vzz holds 0.99 electrons, and the two across it 0.95 each on average. These counts move charge from anions to cations, so they compare only between sites with like neighbours, and to about 0.03 electron. In our tests an imbalance of under 0.2 electron followed the gradient poorly.", "At Sc and Co, a coarser mesh of k-points may change the gradient by up to a quarter, or by 0.04 × 10²¹ V/m² where it is small.", "The remaining notes are on the crystal's structure and ground state.", "The crystal lies 13 meV per atom above another structure of this formula, one from Alexandria in space group P6_3/mmc.", "The magnetic order is undecided, since the lowest states are too close to rank with confidence."]}, "run_times": {"this_property": ["r²SCAN single point with electric field gradients, 2 runs (12 atoms, spin-polarised): 11 s (500 k-points) and 24 s (1,323 k-points) on 16 vCPUs (AMD EPYC).", "r²SCAN single point (12 atoms, 512 k-points, spin-polarised): 28 s on 16 vCPUs (Intel Xeon).", "Together these used 17 vCPU-minutes."]}}